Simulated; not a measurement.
{"title": "A matched pair for the selective deposition of Ru: Ru(tmm)(CO)₃, with aniline as the inhibitor, on oxidised Cu and on SiO₂", "precursor": "Ru(tmm)(CO)₃ [tricarbonyl(trimethylenemethane)ruthenium]", "inhibitor": "aniline", "co-reactant": "H₂ [hydrogen]", "series": ["Selective deposition: Ru(tmm)(CO)₃ [tricarbonyl(trimethylenemethane)ruthenium], after aniline, on two surfaces. The first is each member in turn, and the second is amorphous SiO₂ with 4.1 OH per nm²", "Selective deposition: Ru(tmm)(CO)₃ [tricarbonyl(trimethylenemethane)ruthenium], after each inhibitor, on two surfaces. The first is Cu₂O(100) with 5.6 bridging OH per nm² (a model of copper's native oxide), and the second is amorphous SiO₂ with 4.1 OH per nm²"], "method": "Plane-wave PAW DFT, on periodic slabs. Learned potentials quenched any glass and proposed the poses and paths, and r²SCAN+rVV10 refined the lowest, so it gives the structures, bond lengths and charges. The other functionals' energies are single points on those structures, with hybrids only where the slab has a gap. A lower pose or path may exist, and only a few sorts of first reaction were searched. On a layer those were up to three sorts at what is left of the surface, and one attack on the inhibitor.", "known_errors": "Such calculations failed our test of whether they predict a measured selectivity. A kinetic rule, which we fixed beforehand, turned their energies into a call of growth on one surface, on the other, or with no selectivity. It was right for 22 of 50 published cases (44%), where always saying “no selectivity” is right for 25. Of the 25 selective cases it got 6 and had 3 backwards, and it called 9 of the other 25 selective. Where all the functionals agreed it was right for 19 of 38. On 24 further cases it got 11, as does that same guess. This tests the slabs, the energies and that rule together, and says nothing of any one energy's accuracy. The simpler comparisons of rates that are given here weren't tested themselves, and neither they nor the methods' agreement should be read as a forecast of whether or where a film grows. Each surface is one small, ideal patch, which is taken to stay as it is. A rate is that of the most reactive site that was found, however scarce, so a face with few such sites can seem as reactive as one with many. Steps, grain boundaries, dirt, later reactions, the precursor's decomposition in the gas and the growth of nuclei are left out, so a ratio of first steps' rates isn't a film's selectivity. This method's transition states missed our check against measurements: r²SCAN+rVV10 put 18 of 19, mostly of small molecules on silicon and metals, lower against the gas than experiments do, and was off by 0.38 eV on average (76% of their mean size, or 3.7 decades in a rate at 250 °C), and rev-vdW-DF2 by 0.30 eV (59%). A second check judged r²SCAN+rVV10's mean errors by pass marks that we fixed beforehand. Its measurements are mostly of small molecules, and its desorptions mostly of weakly bound ones, near 200 K. The 55 free-energy barriers to desorption from metals were 22% off, mostly too high, which passes, but is no better than guessing one value for all (rev-vdW-DF2 was 30% off, mostly too low, and misses). Without Au and Ag r²SCAN+rVV10's error is 32%, which would miss. The 31 on bare oxides and graphite were 18% off, which passes (rev-vdW-DF2 was 29% off, and misses). The 20 prefactors of desorption were 1.5 decades off, mostly too high, which only just passes, but is no better than guessing one value for all. The 16 free-energy barriers to a first reaction on metals were 26% off, mostly too low, which misses (rev-vdW-DF2 was 26% off, mostly too low, and misses). The 14 free-energy barriers to a layer's decomposition on metals were 51% off, mostly too high, which misses, and is no better than guessing one value for all (rev-vdW-DF2 was 50% off, and misses). The worst was four times too high, in a perfect layer that left its fragments no free site, and 3 more layers gave no value. The 10 chances that a precursor reacts at a collision were 4.2 decades off, too high in 8, which misses, and is no better than guessing one value for all (rev-vdW-DF2 was 4.0 decades off, too high in 8, and misses). About half of those references are our estimates from the dose that saturates a face, whereas the calculation is for its best site. The 12 chances that H₂ or CH₄ reacts at a collision with a metal were 1.6 decades off, too high in 12, which passes (rev-vdW-DF2 was 1.0 decades off, too high in 10, and passes). The 43 full layers' densities were 27% off, which misses. On metals the outcome was right for 42 of 43 molecules that react on heating, and 18 of 27 that leave whole, which misses. Another 5 of its slowest cases hadn't ended. No rate was checked for a precursor of Mo, Ru or Hf, on a native oxide, or for any precursor on a layer. The SiO₂ slab isn't in its lowest form. The values here count from the slab as it was prepared, unless they say otherwise.", "definitions": "Energies are electronic ones, in eV, with no zero-point term. A binding energy, a top and a reaction energy count from the surface and the molecule apart, and are negative where they lie lower. A reaction's top is its highest saddle, or what stands in for one, and its products may lie higher still. Its barrier is that top above the whole molecule's bound state, as it's given. No barrier was searched between that state and the gas or a path's start, so the desorption barrier is taken as the binding's size. A reaction's values are those of the site where its path was followed, and its product may lie lower at another. A table of the fastest reaction's rates takes each method's own fastest at each temperature. But on a layer each reaction's way in from the gas was followed too, and gives the top where it's the harder step. A layer's loss counts from the intact layer, with any co-reactant apart. It's that of one of the better-held molecules, so a weaker one may go sooner, and the last ones later. A method that has no value for it is given r²SCAN+rVV10's in the fates. Those and the uptakes are a freshly dosed layer's, before any co-reactant. A star marks what is bound to the surface, and ·H a molecule or ligand that has taken up a hydrogen.", "rates": {"about": "Rates are by transition-state theory, from each named method's energies on r²SCAN+rVV10's structures, with a value for each temperature. The spread is the range of the methods' logarithms. rev-vdW-DF2 and optB88-vdW are close kin, so their agreement shows little. Gases are ideal, with their translation, rigid rotation, symmetry number and spin. Calculated vibrations are r²SCAN+rVV10's harmonic ones, of the whole molecule and of the surface's light atoms that it engages. A small imaginary one counts as real, and any under 50 cm⁻¹ is raised to that. Estimated vibrations come from a rule of ours, which turns a gas's rigid motions into soft vibrations and is fitted to calculated ones, so their prefactors are only typical ones. On 919 calculated states, most of them outside that fit, it misses the free energy's thermal part by 12% on average (about 13-fold in a rate at 280 °C), and by far more with bulky ligands, so it's shifted to match a like calculated state where there is one. For a bulky precursor that is bonded or reacting on an insulator's layer, that shift instead comes from fits of ours to how tightly its structure is held, made on about 4,000 calculated states. With each face left out in turn, they miss those states' thermal part by 5% on average (about threefold in a rate at 250 °C). They're less sure in the most crowded states, and at a top that is no saddle. Every site is taken to cover 0.2 nm², to match the calculated one, to ignore its neighbours and to trap each molecule that strikes it while it's empty. Desorption follows from that by detailed balance. “At once” marks a constant over kT/h, about 10¹³ s⁻¹, where this theory fails and no spread is given. A reaction's rate is how fast an unreacted site is converted for good, if that were its only reaction. A product can fall back until its by-product leaves, or until a further step uses it up, which is assumed to take a second. Only the time that a site spends unreacted is counted, so a rate can exceed that step's. A layer's group that leaves as a molecule counts as lost only once it's in the gas. The rate includes the wait for a molecule, so it can't exceed the collisions, and methods that all reach that limit may still differ on the barrier. Tunnelling, other conformers and a weakly bound molecule's free gliding are left out, so the spread isn't the whole error. These are single steps on an ideal face, and not rates of growth.", "celsius": [150, 250, 350], "pressures_Pa": {"precursor": 10, "inhibitor": 100, "co-reactant": 100}}, "surfaces": {"oxidised Cu": {"is": "Cu₂O(100) with 5.6 bridging OH per nm² (a model of copper's native oxide)", "note": "A real native oxide is disordered, can have Cu(II) at its top, and has the metal beneath it. This slab has none of those, and no Cu that lacks a bond.", "slab's_band_edges_from_the_vacuum_eV": {"r²SCAN+rVV10": {"highest_filled": -4.16, "lowest_empty": -3.0}, "HSE06-D3(BJ)": {"highest_filled": -4.9, "lowest_empty": -2.51}}}, "SiO₂": {"is": "amorphous SiO₂ with 4.1 OH per nm²", "note": "This is one patch of 1.5 nm² of one glass, whose sites differ from each other and from other patches'. It has strained small rings, and hollows about 5 Å deep.", "its_form_here": "These are the values of another form of the surface, 0.02 eV below the prepared one in r²SCAN+rVV10, to which it relaxed once a molecule was taken off.", "slab's_band_edges_from_the_vacuum_eV": {"r²SCAN+rVV10": {"highest_filled": -7.92, "lowest_empty": -1.73}, "HSE06-D3(BJ)": {"highest_filled": -8.86, "lowest_empty": -1.55}}}}, "precursor_on_the_clean_surfaces": {"SiO₂": {"whole_molecule": {"held_by": "1 hydrogen bond between its O and the face's H", "shortest_distances_Å": {"its O to the face's H": 2.04}, "bader_charge_of_the_bound_molecule_e": 0.04, "binding_energy_eV": {"r²SCAN+rVV10": -0.86, "rev-vdW-DF2": -0.73, "optB88-vdW": -1.06, "HSE06-D3(BJ)": -0.93, "ωB97M-V": -0.89, "spread": "0.33 eV (38%)"}, "vibrations": "calculated", "desorption": {"log10_prefactor_per_second_at_250_C": 17.6, "log10_rate_constant_per_second": {"r²SCAN+rVV10": [8.8, 10.5, 11.6], "rev-vdW-DF2": [10.3, 11.7, 12.7], "optB88-vdW": [6.3, 8.5, 9.9], "HSE06-D3(BJ)": [7.9, 9.8, 11.0], "ωB97M-V": [8.4, 10.2, 11.4], "spread": [4.0, 3.2, 2.8]}}}, "fastest_reaction_by_r²SCAN+rVV10_at_250_C": {"equation": "O–H* + Ru(tmm)(CO)₃ → O–Ru(CO)₃(tmm·H)*", "doubts": ["Some of these results are doubtful; see the notes after them."], "sort": "addition of the face's O–H to its tmm ligand and its Ru", "lengths_at_its_top_Å": {"O–H, parting": 1.51, "H–C, forming": 1.3, "Ru–O, forming": 3.41}, "bader_charge_of_the_gas's_atoms_at_its_end_e": 0.73, "vibrations": "calculated", "log10_prefactor_per_second_at_250_C": 12.0, "notes_on_the_results": {"doubts": ["By r²SCAN+rVV10 at 250 °C its product mostly falls back, so its rate rests on the assumed further step, and would be higher if that is quicker.", "Its reaction energy is that of a lower form of the product, to which no way was calculated."]}}, "other_reactions": [{"equation": "Ru(tmm)(CO)₃ → Ru(tmm)(CO)₂* + CO", "doubts": ["Some of these results are doubtful; see the notes after them."], "r²SCAN+rVV10": {"reaction_energy_with_the_by_product_in_the_gas_eV": 0.93}, "notes_on_the_results": {"doubts": ["Its saddle is very loose, or another motion's."]}}]}}, "inhibitor_on_the_clean_surfaces": {"oxidised Cu": {"cell": "1.43 nm², 120 atoms before the gas, 1×1 k-points and 540 eV", "whole_molecule": {"held_by": "1 hydrogen bond between its N and the face's H and 1 hydrogen bond between its H and the face's O", "shortest_distances_Å": {"its N to the face's H": 1.93, "its H to the face's O": 2.15}, "bader_charge_of_the_bound_molecule_e": 0.03, "binding_energy_eV": {"r²SCAN+rVV10": -0.91, "rev-vdW-DF2": -0.76, "optB88-vdW": -0.91, "HSE06-D3(BJ)": -0.97, "spread": "0.21 eV (23%)"}, "vibrations": "calculated", "desorption": {"log10_prefactor_per_second_at_250_C": 17.4, "log10_rate_constant_per_second": {"r²SCAN+rVV10": [7.9, 9.7, 10.9], "rev-vdW-DF2": [9.6, 11.1, 12.1], "optB88-vdW": [7.9, 9.7, 10.9], "HSE06-D3(BJ)": [7.2, 9.1, 10.5], "spread": [2.4, 2.0, 1.6]}}}, "fastest_reaction_by_r²SCAN+rVV10_at_250_C": {"equation": "OH* + aniline → NHPh* + H₂O", "sort": "condensation of its N–H with the face's O–H group", "lengths_at_its_top_Å": {"N–H, parting": 1.35, "H–O, forming": 1.15, "Cu–N, forming": 1.93}, "desorption_barrier_of_the_by_product_eV": {"r²SCAN+rVV10": 0.61, "rev-vdW-DF2": 0.49, "optB88-vdW": 0.53, "HSE06-D3(BJ)": 0.52, "spread": "0.12 eV (20%)"}, "vibrations": "calculated", "log10_prefactor_per_second_at_250_C": 12.3}, "other_reactions": [{"equation": "aniline → NHPh* + H*, by N–H scission", "r²SCAN+rVV10": {"reaction_energy_eV": -0.92}, "notes_on_the_results": {"doubts": ["At 250 °C its product mostly falls back."]}}]}, "SiO₂": {"whole_molecule": {"held_by": "1 hydrogen bond between its N and the face's H", "shortest_distances_Å": {"its N to the face's H": 1.73}, "bader_charge_of_the_bound_molecule_e": 0.11, "binding_energy_eV": {"r²SCAN+rVV10": -1.13, "rev-vdW-DF2": -1.03, "optB88-vdW": -1.3, "HSE06-D3(BJ)": -1.16, "ωB97M-V": -1.17, "spread": "0.27 eV (24%)"}, "vibrations": "calculated", "desorption": {"log10_prefactor_per_second_at_250_C": 17.4, "log10_rate_constant_per_second": {"r²SCAN+rVV10": [5.1, 7.5, 9.0], "rev-vdW-DF2": [6.3, 8.5, 9.9], "optB88-vdW": [3.1, 5.8, 7.7], "HSE06-D3(BJ)": [4.7, 7.2, 8.8], "ωB97M-V": [4.7, 7.1, 8.7], "spread": [3.2, 2.7, 2.2]}}}, "fastest_reaction_by_r²SCAN+rVV10_at_250_C": {"equation": "OH* + aniline → NHPh* + H₂O", "doubts": ["Some of these results are doubtful; see the notes after them."], "sort": "condensation of its N–H with the face's O–H group", "lengths_at_its_top_Å": {"N–H, parting": 1.34, "O–H, parting": 1.34, "Si–N, forming": 1.85, "H–O, forming": 1.18}, "desorption_barrier_of_the_by_product_eV": {"r²SCAN+rVV10": 0.5, "rev-vdW-DF2": 0.38, "optB88-vdW": 0.46, "HSE06-D3(BJ)": 0.39, "ωB97M-V": 0.47, "spread": "0.12 eV (24%)"}, "vibrations": "calculated", "log10_prefactor_per_second_at_250_C": 11.8, "notes_on_the_results": {"doubts": ["An approximate top stands in for its transition state, so its rate is rough.", "Its top is a saddle that a separate search of ours found, and wasn't converged again here."]}}, "other_reactions": [{"equation": "aniline → NHPh* + H*, by N–H scission, opening one of the face's Si–O bonds", "r²SCAN+rVV10": {"reaction_energy_eV": -0.46}, "notes_on_the_results": {"doubts": ["At 250 °C its product mostly falls back."]}}]}}, "inhibitor_layers": {"oxidised Cu": {"form": "a layer of C₆H₆N from aniline, held by N–Cu bonds, in place of some of the face's OH (aniline + OH* → C₆H₆N* + H₂O)", "molecules_in_the_cell": 6, "molecules_per_nm2": 4.2, "height_Å": 4.6, "bonds_to_the_face": {"N–Cu": {"for_each_molecule": 2.0, "mean_Å": 1.89}}, "share_of_the_face_hidden_from_above": 0.95, "widest_opening_from_above_Å": 1.1, "widest_opening_with_one_missing_Å": 2.6, "face's_protons_left_in_the_cell": {"O–H": 2}, "energy_of_adding_the_first_eV": {"r²SCAN+rVV10": -0.31, "rev-vdW-DF2": -0.23, "optB88-vdW": -0.31, "HSE06-D3(BJ)": -0.48, "spread": "0.25 eV (81%)"}, "loss_by_heat": {"equation": "C₆H₆N* + H* → aniline", "doubts": ["The step C₆H₆N* + H* → aniline uses up a cell's 2 remaining acidic H, so by itself it can take at most 2 of its 6 molecules, and only thins the layer.", "Some of these results are doubtful; see the notes after them."], "note": "In r²SCAN+rVV10 its top is crossed far faster than this, and the rate is set by the escape of what leaves.", "reaction_energy_with_the_by_product_adsorbed_eV": {"r²SCAN+rVV10": 1.37, "rev-vdW-DF2": 1.28, "optB88-vdW": 1.32, "HSE06-D3(BJ)": 2.01, "spread": "0.73 eV (53%)"}, "reaction_energy_with_the_by_product_in_the_gas_eV": {"r²SCAN+rVV10": 3.2, "rev-vdW-DF2": 2.89, "optB88-vdW": 3.17, "HSE06-D3(BJ)": 4.08, "spread": "1.19 eV (37%)"}, "vibrations": "calculated", "log10_rate_per_molecule_per_second": {"r²SCAN+rVV10": [-18.6, -11.4, -6.6], "rev-vdW-DF2": [-14.9, -8.5, -4.2], "optB88-vdW": [-18.2, -11.1, -6.4], "HSE06-D3(BJ)": [-29.0, -19.9, -13.8], "spread": [14.1, 11.4, 9.6]}, "notes_on_the_results": {"doubts": ["A stretch of its way has no located saddle, and a higher one may lie there."]}}, "loss_by_H₂": {"equation": "C₆H₆N* + H₂ → aniline + H*", "doubts": ["Some of these results are doubtful; see the notes after them."], "reaction_energy_with_the_by_product_in_the_gas_eV": {"r²SCAN+rVV10": 0.62, "rev-vdW-DF2": 0.53, "optB88-vdW": 0.8, "HSE06-D3(BJ)": 0.71, "spread": "0.27 eV (44%)"}, "vibrations": "calculated", "log10_rate_per_molecule_per_second": {"r²SCAN+rVV10": [-14.5, -10.9, -8.4], "rev-vdW-DF2": [-14.1, -10.6, -8.2], "optB88-vdW": [-14.4, -10.8, -8.4], "HSE06-D3(BJ)": [-15.4, -11.7, -9.1], "spread": [1.3, 1.1, 0.9]}, "notes_on_the_results": {"doubts": ["Another proposed path, which might be lower, came to nothing in DFT.", "A stretch of its way has no located saddle, and a higher one may lie there.", "This is of H₂'s binding. No bound state of the whole molecule was found."]}}}, "SiO₂": {"form": "a layer of C₆H₆N from aniline, held by N–Si bonds, in place of some of the face's OH (aniline + OH* → C₆H₆N* + H₂O)", "molecules_in_the_cell": 5, "molecules_per_nm2": 3.4, "height_Å": 3.9, "bonds_to_the_face": {"N–Si": {"mean_Å": 1.7}}, "hydrogen_bonds": {"the face's O–H to its N": {"for_each_molecule": 0.2, "mean_Å": 1.78}, "its N–H to the face's O": {"for_each_molecule": 0.2, "mean_Å": 2.17}}, "share_of_the_face_hidden_from_above": 0.81, "widest_opening_from_above_Å": 3.2, "widest_opening_with_one_missing_Å": 4.3, "energy_of_adding_the_first_eV": {"r²SCAN+rVV10": 0.11, "rev-vdW-DF2": 0.12, "optB88-vdW": -0.07, "HSE06-D3(BJ)": -0.05, "ωB97M-V": 0.0, "spread": "0.19 eV (173%)"}, "notes_on_the_results": {"doubts": ["By r²SCAN+rVV10 this form wouldn't be taken up in 100 s at 100 Pa and then stay for a second, between 100 and 300 °C, so the layer may not form.", "At 200 °C, with the inhibitor at 100 Pa and what it gives off at 0.1 Pa, this layer's free energy is about 0.4 eV a cell above that of a layer of 1 molecule, by r²SCAN+rVV10 and a lone molecule's thermal terms. So it would fill only with more of the inhibitor, or less of that gas."]}}}, "precursor_on_a_full_layer": {"oxidised Cu": {"cell": "1.43 nm², with 186 atoms in the slab and its layer, 1×1 k-points and a cutoff of 540 eV", "not_searched": ["No attack on the inhibitor was searched, since none of the usual sorts suits it and this precursor.", "The clean face's reaction Ru(tmm)(CO)₃ → C₇H₅O₃Ru* + H*, by C–H scission wasn't searched here."], "whole_molecule": {"held_by": "no bond or hydrogen bond, going by distances", "shortest_distances_Å": {"its O to an inhibitor's H": 2.63}, "height_of_its_Ru_above_the_undisturbed_layer's_highest_heavy_atom_Å": 2.7, "bader_charge_of_the_bound_molecule_e": -0.02, "binding_energy_eV": {"r²SCAN+rVV10": -0.52, "rev-vdW-DF2": -0.43, "optB88-vdW": -0.65, "HSE06-D3(BJ)": -0.54, "spread": "0.22 eV (42%)"}, "vibrations": "estimated", "desorption": {"log10_rate_constant_per_second": {"r²SCAN+rVV10": [12.7, "at once", "at once"], "rev-vdW-DF2": ["at once", "at once", "at once"], "optB88-vdW": [11.2, 12.4, "at once"], "HSE06-D3(BJ)": [12.5, "at once", "at once"]}}}}, "SiO₂": "It wasn't calculated, since this layer isn't shown to stay at any of these temperatures, by any of the methods."}, "precursor_on_a_layer_with_one_molecule_missing": {"SiO₂": "It wasn't calculated, since this layer isn't shown to stay at any of these temperatures, by any of the methods."}, "comparison": {"about": "These are calculated steps on ideal slabs, and no forecast of whether or where a film grows, even where the methods agree. A rule that we built on such steps called 22 of 50 published cases of selective deposition rightly (44%), where always saying “no selectivity” gets 25. What follows comes from the same states as the rates above. The precursor's uptake is how often an empty site gains it for at least a second. Where the bound molecule stays that long, every collision is assumed to count, less any that a calculated saddle before that state turns back. Otherwise it's the collisions times the chance of its likeliest reaction that leaves its central atom there. It has a range where a product can fall back or carry that atom off, or where the whole molecule, if it ignored its neighbours, would fill most sites but leaves within a second, as the further step that uses that state up takes a second or no time. Where r²SCAN+rVV10 has a by-product leave within that second, its calculated exit is the further step, and gives no range. By our own criterion the inhibitor stays where a lone molecule takes the layer's form within 100 s at 100 Pa, and then can't return to the gas within a second. A form that loses an H to a metal, or an acidic one to a bare metallic nitride's N or a metal's adsorbed O (whose hop to the metal is assumed), stays instead unless it's over 0.2 eV uphill in free energy, with that H adsorbed or gone as H₂ at 0.1 Pa, and always where we lack the H's energy. The layer is then taken to be complete, unless heat removes one of its molecules, or takes one over the top of a scission on a metal (other than a β hydrogen's), within a second, which may only thin it, and the precursor then has no rate. Nor has it where a form that wouldn't last crosses such a top, or loses one of two fragments other than H, sooner than it returns to the gas. Otherwise, where no form stays the surface is taken to be clean, though a few molecules may still break there, and where only another form does, whose layer wasn't calculated, the precursor has no rate. A layer is full by our own cut-off on what a further molecule gains, and a missing molecule's site is as it was before the inhibitor came. Further bonds, cross-links and reactions of a molecule's leftover ligands are left out, and only a few sorts of loss were searched. A form that has given off a by-product is assumed not to return, though on a hydroxylated oxide it might, by taking a neighbouring OH's proton.", "the_inhibitor's_fate": {"oxidised Cu": {"r²SCAN+rVV10": ["stays", "stays", "stays"], "rev-vdW-DF2": ["stays", "stays", "stays"], "optB88-vdW": ["stays", "stays", "stays"], "HSE06-D3(BJ)": ["stays", "stays", "stays"]}, "SiO₂": {"r²SCAN+rVV10": ["reacts too slowly to stay", "reacts too slowly to stay", "reacts too slowly to stay"], "rev-vdW-DF2": ["reacts too slowly to stay", "reacts too slowly to stay", "reacts too slowly to stay"], "optB88-vdW": ["reacts too slowly to stay", "reacts too slowly to stay", "reacts too slowly to stay"], "HSE06-D3(BJ)": ["reacts too slowly to stay", "reacts too slowly to stay", "reacts too slowly to stay"], "ωB97M-V": ["reacts too slowly to stay", "reacts too slowly to stay", "reacts too slowly to stay"]}}, "log10_of_the_precursor's_uptake_on_oxidised Cu_over_that_on_SiO₂": {"without the inhibitor": {"rev-vdW-DF2": ["-7.8 to -1.7", "-6.5 to 0.5", "-5.8 to 2.7"], "optB88-vdW": ["-8.6 to -3.0", "-7.8 to -0.5", "-6.4 to 1.8"]}}, "at_250_C": {"the inhibitor": "By r²SCAN+rVV10, on oxidised Cu the inhibitor stays, and on SiO₂ it reacts too slowly to stay. On SiO₂ the inhibitor would react in about 10^4.9 s, so a longer dose or a slightly lower barrier would leave some of it. On SiO₂ the inhibitor's own barrier is rough, as its top is no saddle.", "without the inhibitor": "By r²SCAN+rVV10, on oxidised Cu the precursor is taken up by reacting (Ru(tmm)(CO)₃ → Ru(tmm)(CO)₂* + CO), at about 10^-6 s⁻¹, or at about 10^-3 s⁻¹ if the product of another path (O–H* + Ru(tmm)(CO)₃ → O–Ru(CO)₃(tmm·H)*), which can fall back, is used up at once. On oxidised Cu that reaction may have an easier way than the one that is given, so the rate may be too low. On SiO₂ the precursor is taken up by reacting (O–H* + Ru(tmm)(CO)₃ → O–Ru(CO)₃(tmm·H)*), at about 10^-4 s⁻¹. Its calculated uptake is left undecided between the two by all 4 methods."}}}